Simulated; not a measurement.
{"material": "amorphous La₆₀Al₂₁Zr₁₀Ta₉ oxide", "family": "amorphous high-κ oxides", "design": {"base": "La", "second": "Zr", "second_percent": 10, "third": "Al", "third_percent": 21, "fourth": "Ta", "fourth_percent": 9, "nitrogen": 0}, "nominal_atomic_percent": {"Al": 7.95, "La": 22.73, "O": 62.12, "Ta": 3.41, "Zr": 3.79}, "method": "One cell of this glass, which learned potentials quenched from the melt and DFT then relaxed. One cell's values scatter about the glass's. Springs kept the hot anions from pairing. So fast a quench leaves more disorder than a real glass has, and the composition may really crystallise or unmix. VASP then calculated the cells in r²SCAN+rVV10 at one k-point, without spin. A cell counts as relaxed if no force is over 0.15 eV/Å. A learned potential proposes how the ions follow a strain or a field, and directions in which it slides are pinned. That can leave one cell's modulus a fifth too high. The moduli are Voigt's averages, an upper bound. Neighbours are counted within 1.32 times the cation's usual distance to its three nearest anions, and their means are over the cations. The mean bond length averages each kind of bond's median. The formation energy is from the elements' crystals and molecules, whose runs had their own cutoff and k-meshes, with no correction. The electrons' responses are plain r²SCAN's. The spectrum is of independent electrons on a finer mesh, with the empty bands raised by HSE06's shift. Tauc's line is fitted where α is 30,000 to 200,000 per cm, and no gap is given where it ends well below the cells' lowest transitions. The index is at 633 nm, from ε∞ in a finite field, with that spectrum's dispersion.", "check_against_measurements": {"summary": "Against measurements on dense films and bulk glasses of oxides and oxynitrides, this method's mean error, and its root-mean-square error in a change, were: density 1% low and 5% (45 cases); Young's modulus 18% low and 21% (29 cases); index 1% high and 3% (34 cases); dielectric constant κ 3% low and 37% (76 cases); Tauc gap 13% low and 23% (31 cases, and 1 with no value). Over amorphous materials of all sorts, they were 1% high and 2% for 50 bond lengths, and 1% high and 13% for 53 coordination numbers. No formation energy or thermal conductivity was compared.", "properties": {"density": {"bar": "met", "least_change_taken_as_resolved": "12%"}, "Young's modulus": {"bar": "missed, with an error in a change of 21% (23% among films), against a bar of 11% and 64% for predicting no change", "least_change_taken_as_resolved": "26%"}, "refractive index": {"bar": "missed, with an error in a change of 4.1% among films, against a bar of 3.5% and 19% for predicting no change", "least_change_taken_as_resolved": "7%"}, "dielectric constant κ": {"bar": "missed, with an error in a change of 37% (45% among films), against a bar of 15% and 90% for predicting no change", "least_change_taken_as_resolved": "57%"}, "Tauc gap": {"bar": "missed, with an error in a change of 23%, against a bar of 9% and 39% for predicting no change", "least_change_taken_as_resolved": "26%"}, "mean bond length": {"bar": "missed, with an error in a change of 2.7% among films, against a bar of 2% and 22% for predicting no change", "least_change_taken_as_resolved": "4%"}, "mean coordination number": {"bar": "missed, with an error in a change of 13% (15% among films), against a bar of 10% and 69% for predicting no change", "least_change_taken_as_resolved": "17%"}}}, "known_limit": "In the comparison with measurements, five of nine films with much La or Zr had a calculated κ of 1.6 to 1.8 times the measured one, though two of LaLuO₃ had a third too little. So a rise in κ that comes from adding either may not be real.", "atoms_in_the_cell": {"Al": 8, "La": 22, "O": 61, "Ta": 4, "Zr": 3}, "density_g_per_cm3": 6.097, "youngs_modulus_gpa": 108.024, "mean_coordination": 6.324, "mean_bond_length_angstrom": 2.308, "formation_energy_ev_per_atom": -3.613, "static_dielectric_constant": 22.166, "refractive_index": 2.026, "tauc_gap_ev": 5.263, "bulk_modulus_gpa": 101.817, "shear_modulus_gpa": 40.82, "electronic_dielectric_constant": 3.985, "hse06_gap_between_levels_at_gamma_ev": 5.118, "failures": [], "structure_from_the_learned_potential": {"cubic_cell_side_angstrom": 11.31, "positions_angstrom": {"Al": [[10.583, 7.292, 9.062], [8.984, 1.885, 0.238], [1.876, 3.885, 11.018], [7.937, 10.833, 1.368], [6.978, 10.859, 9.89], [5.808, 9.162, 8.34], [5.133, 10.659, 2.664], [3.831, 9.901, 10.919]], "La": [[2.174, 9.621, 2.938], [2.171, 9.475, 8.368], [10.556, 3.437, 5.699], [4.561, 0.275, 5.71], [4.623, 5.14, 2.294], [6.974, 2.43, 3.381], [9.886, 8.185, 1.443], [9.732, 10.543, 7.982], [4.971, 1.998, 0.117], [0.564, 0.225, 11.136], [7.906, 6.23, 7.421], [4.352, 7.597, 5.512], [10.672, 8.182, 5.302], [6.115, 8.103, 0.611], [6.817, 2.785, 8.126], [7.397, 9.514, 4.5], [4.641, 5.592, 9.139], [1.584, 7.083, 0.079], [10.448, 4.288, 2.075], [2.485, 2.171, 3.102], [10.418, 3.463, 9.329], [2.603, 2.237, 8.344]], "O": [[0.511, 9.761, 6.675], [11.236, 6.705, 2.925], [9.372, 2.316, 3.82], [7.21, 10.275, 8.239], [5.412, 5.932, 0.095], [1.201, 2.44, 10.232], [6.659, 1.237, 9.91], [11.108, 1.095, 6.945], [2.922, 11.244, 10.276], [8.937, 3.641, 0.012], [0.802, 9.078, 1.127], [9.149, 9.868, 5.775], [1.145, 0.481, 2.137], [2.606, 0.192, 4.559], [4.576, 9.62, 4.081], [2.461, 0.231, 7.108], [0.643, 5.913, 5.93], [5.617, 4.838, 6.989], [6.122, 6.965, 2.821], [6.797, 7.336, 5.488], [2.035, 7.946, 4.674], [7.131, 4.81, 9.443], [8.292, 5.145, 2.418], [6.227, 0.295, 4.007], [8.94, 5.593, 5.266], [3.074, 6.292, 7.34], [4.165, 9.658, 1.317], [8.018, 6.894, 0.362], [0.997, 7.406, 8.601], [6.011, 2.37, 5.904], [8.738, 7.827, 3.591], [3.67, 5.422, 4.665], [6.227, 3.633, 1.24], [2.269, 4.995, 9.628], [5.438, 9.89, 10.043], [4.574, 3.072, 3.696], [6.084, 7.462, 8.475], [8.985, 3.366, 7.459], [9.663, 1.202, 10.075], [7.995, 10.083, 11.097], [6.677, 9.905, 2.12], [6.385, 4.703, 4.334], [3.378, 2.858, 6.16], [0.147, 10.378, 4.232], [9.353, 10.535, 2.343], [4.406, 0.85, 2.053], [9.502, 8.041, 7.92], [0.971, 4.13, 3.589], [2.696, 6.542, 2.176], [10.582, 5.618, 8.456], [4.609, 9.512, 7.109], [3.256, 8.364, 10.281], [10.4, 1.809, 1.326], [0.532, 4.765, 0.365], [10.633, 7.343, 10.777], [0.935, 3.769, 7.571], [7.665, 1.231, 1.223], [3.12, 3.475, 0.878], [4.57, 3.085, 9.227], [0.208, 10.109, 9.401], [0.49, 1.647, 4.559]], "Ta": [[0.972, 0.122, 5.783], [1.321, 5.682, 7.695], [4.78, 3.908, 5.502], [7.633, 6.17, 3.924]], "Zr": [[1.625, 6.073, 3.839], [10.607, 0.73, 3.099], [7.367, 5.019, 0.157]]}}, "structure_relaxed_by_dft": {"cubic_cell_side_angstrom": 11.263, "positions_angstrom": {"Al": [[10.534, 7.278, 9.033], [8.918, 1.859, 0.208], [1.869, 3.867, 10.969], [7.909, 10.779, 1.379], [6.995, 10.839, 9.87], [5.818, 9.139, 8.325], [5.119, 10.61, 2.653], [3.819, 9.86, 10.867]], "La": [[2.168, 9.58, 2.927], [2.191, 9.4, 8.314], [10.518, 3.47, 5.656], [4.55, 0.267, 5.697], [4.59, 5.12, 2.275], [6.954, 2.442, 3.346], [9.823, 8.162, 1.439], [9.716, 10.503, 7.961], [4.905, 1.973, 0.108], [0.569, 0.196, 11.091], [7.899, 6.171, 7.413], [4.354, 7.547, 5.474], [10.599, 8.115, 5.295], [6.062, 8.069, 0.577], [6.78, 2.767, 8.099], [7.362, 9.495, 4.5], [4.62, 5.599, 9.091], [1.564, 7.069, 0.074], [10.393, 4.263, 2.051], [2.475, 2.177, 3.128], [10.376, 3.422, 9.28], [2.561, 2.204, 8.28]], "O": [[0.516, 9.693, 6.651], [11.179, 6.691, 2.894], [9.339, 2.339, 3.776], [7.203, 10.274, 8.21], [5.372, 5.901, 0.09], [1.2, 2.42, 10.193], [6.663, 1.263, 9.903], [11.091, 1.084, 6.964], [2.904, 11.19, 10.211], [8.896, 3.615, 11.254], [0.806, 9.077, 1.096], [9.106, 9.864, 5.753], [1.142, 0.501, 2.13], [2.596, 0.181, 4.541], [4.569, 9.573, 4.071], [2.471, 0.198, 7.078], [0.631, 5.891, 5.906], [5.573, 4.834, 6.958], [6.079, 6.938, 2.832], [6.782, 7.303, 5.479], [2.031, 7.915, 4.664], [7.098, 4.789, 9.398], [8.245, 5.118, 2.402], [6.214, 0.301, 3.962], [8.946, 5.603, 5.242], [3.056, 6.334, 7.306], [4.14, 9.611, 1.312], [7.97, 6.872, 0.37], [0.993, 7.375, 8.607], [5.963, 2.332, 5.911], [8.696, 7.807, 3.581], [3.632, 5.384, 4.637], [6.193, 3.602, 1.226], [2.258, 4.975, 9.568], [5.44, 9.891, 10.015], [4.574, 3.062, 3.662], [6.101, 7.446, 8.507], [8.927, 3.393, 7.414], [9.594, 1.167, 9.991], [8.005, 10.028, 11.061], [6.647, 9.841, 2.102], [6.368, 4.675, 4.347], [3.323, 2.816, 6.079], [0.141, 10.335, 4.216], [9.319, 10.483, 2.355], [4.365, 0.831, 2.045], [9.466, 7.998, 7.859], [0.948, 4.119, 3.571], [2.677, 6.536, 2.155], [10.541, 5.6, 8.426], [4.617, 9.464, 7.088], [3.309, 8.295, 10.225], [10.341, 1.78, 1.287], [0.522, 4.753, 0.344], [10.567, 7.299, 10.747], [0.913, 3.751, 7.534], [7.619, 1.214, 1.224], [3.108, 3.473, 0.887], [4.526, 3.046, 9.174], [0.216, 10.008, 9.381], [0.484, 1.645, 4.56]], "Ta": [[0.97, 0.107, 5.759], [1.311, 5.663, 7.682], [4.754, 3.882, 5.473], [7.595, 6.161, 3.915]], "Zr": [[1.609, 6.059, 3.822], [10.56, 0.735, 3.083], [7.33, 4.996, 0.163]]}}, "run_times": ["melt and quench on the learned potential PET-MAD-S 1.6 (with VASP's single points, to correct its pressure), 6 runs (98 to 101 atoms): 4,622 to 13,225 s each on 4 vCPUs (AMD EPYC, Intel Xeon).", "r²SCAN+rVV10 relaxation in VASP, 6 runs (98 to 101 atoms): 484 to 2,150 s each on 16 vCPUs (AMD EPYC, Intel Xeon).", "r²SCAN response to a field in VASP, 4 runs (98 to 100 atoms): 3,231 to 4,818 s each on 16 vCPUs (AMD EPYC).", "r²SCAN+rVV10 force constants in VASP, 4 runs (98 to 100 atoms): 894 to 1,394 s each on 16 vCPUs (AMD EPYC, Intel Xeon).", "r²SCAN+rVV10 elastic constants in VASP, 6 runs (98 to 101 atoms): 945 to 2,545 s each on 16 vCPUs (AMD EPYC, Intel Xeon).", "HSE06 levels in VASP, 4 runs (98 to 100 atoms): 424 to 553 s each on 16 vCPUs (AMD EPYC, Intel Xeon).", "r²SCAN optical spectrum in VASP, 4 runs (98 to 100 atoms): 864 to 2,116 s each on 16 vCPUs (AMD EPYC, Intel Xeon).", "r²SCAN response to a field in VASP (again, by damped steps, as the Born charges had missed their sum rule) (100 atoms): 5,344 s on 16 vCPUs (AMD EPYC)."]}